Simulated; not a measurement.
{"formula": "NaTl2Cr3F12", "space_group": "C2/m", "property": "band gap", "method": {"name": "HSE06, without phonons or spin–orbit coupling, but for the values that name the coupling", "program": "dft", "known_error": "In our tests on 44 magnetic insulators of 3d metals, HSE06 missed the measured gap, mostly an edge of absorption, by 0.7 eV on average, and was usually too wide."}, "notes": ["Whether the gap is direct is judged in the zone of the magnetic cell, which is twice as large as the crystal's primitive cell and folds its bands.", "Excitations within a partly filled d shell can absorb light far below this gap.", "That is with the moments along c, and is only an estimate, since a magnet's band edges may be other states in the two methods.", "The remaining notes are on the crystal's structure and ground state.", "r²SCAN+U can choose the wrong magnetic order, or give one to a crystal that really has none."], "structure": {"cell": {"a": 12.54, "b": 7.281, "c": 7.064, "beta": 121.93}, "sites": [["Na", "2a", 0, 0, 0], ["Tl", "4i", 0.3422, 0, 0.1091], ["Cr", "2c", 0, 0, 0.5], ["Cr", "4f", 0.25, 0.25, 0.5], ["F", "4i", 0.1118, 0, 0.8094], ["F", "4i", 0.3058, 0, 0.5754], ["F", "8j", 0.0898, 0.1929, 0.458], ["F", "8j", 0.1813, 0.2029, 0.1941]], "relaxed_in": "r²SCAN+U (U = 1 eV on Cr)", "starting_structure": "a calculated one from the Alexandria database"}, "values": {"band_gap_eV": 4.87, "gap_type": "indirect", "least_direct_gap_eV": 4.94, "band_gap_with_spin_orbit_eV": 4.87, "sizes_of_the_largest_moments_within_atomic_spheres_μB": {"Cr": 2.4}}, "ground_state": {"method": "r²SCAN+U", "program": "dft", "energy_above_hull_meV_per_atom": 6, "band_gap_eV": 3.28, "band_gap_with_spin_orbit_eV": 3.28, "magnetic_order": "antiferromagnetic"}, "notes_on_the_results": {"notes": ["Spin–orbit coupling doesn't change the gap in r²SCAN+U on this structure, and so is taken not to change HSE06's.", "The remaining notes are on the crystal's structure and ground state.", "The crystal's relaxation began in space group R-3m with 18 atoms in the primitive cell, and didn't keep that symmetry."]}, "run_times": {"this_property": ["HSE06 single point with band energies (36 atoms, 12 k-points, bands at 8 k-points, spin-polarised): 3.4 min on 16 vCPUs (Intel Xeon)."]}}